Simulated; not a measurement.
{"material": "amorphous Ge₀.₉Ga₀.₁O₁.₉₅ on monolayer WSe₂", "family": "amorphous insulators on monolayer channels", "design": {"channel": "WSe2", "host": "Ge", "guest": "Ga", "share": 0.1, "nitrogen": 0}, "what": "one periodic stack of amorphous Ge₀.₉Ga₀.₁O₁.₉₅ and monolayer WSe₂, with two interfaces", "formula": "Ga4W12Ge40H8O90Se24", "method": "A stack is periodic, with one perfect trigonal prismatic sheet of 12 formula units between the two faces of a film of the insulator. The film was melted and quenched alone by the learned potential PET-MAD, with every mass set to 25 u, and four hydrogens on each face, which extra anions balance (two H₂O in an oxide). Restraints kept it within 21 Å, the anions apart, and each hydrogen on an anion near its face. That potential, with D3's dispersion, laid the sheet on the film and set the stack's height. Then r²SCAN+rVV10 relaxed its atoms for up to about eight steps at Γ, and r²SCAN at one other k-point lined up the sheet and the film's middle by the potentials at their atoms. The insulator's edges are medians over 6 cells of the glass alone, which PET-MAD quenched and r²SCAN relaxed. They are from PBE0 with 1/ε∞ of exact exchange, in one snapshot of PET-MAD's zero-point and 300 K vibrations. The sheet is cut from the 2H crystal, as r²SCAN+rVV10 relaxes that. Its edges are the free sheet's in HSE06, each moved as spin–orbit coupling moves r²SCAN's. The code is our DFT code, but for the crystal, the spin–orbit shifts and the glass's ε∞, which are VASP's.", "check_against_measurements": {"summary": "This method failed its check, against 20 barriers for holes by photoemission on MoS₂ and WS₂ of one or more layers. A change of insulator was 1.31 eV off (root mean square), where 0.5 was allowed and predicting no change gives 1.28. The values were 1.0 eV off, and the worst, one each of TiO₂ and ZnO, 2.5 eV. Three changes of channel on silica were 0.95 eV off, against 0.57. Six conduction edges by internal photoemission were from 0.4 eV too low to 1.4 eV too high. These figures are from before hydrogen was tethered to the anions in the melt. The channel's gap, which the barrier for electrons subtracts, is unchecked, as are the density, the permittivity and the bonds.", "properties": {}}, "caveats": ["The barriers rest on the dipoles of the film's faces, which the potential and the assumed amount of hydrogen set, and the standard errors leave that out. The potential feels no long-range field, and nothing keeps a film unpolarised. So a stack's barriers are for the film's middle, between faces whose own can differ by 2 eV. An insulator that is grown on a sheet may meet it quite differently, and its screening of the sheet's gap isn't included.", "A stack has a gap if r²SCAN gives it over 0.3 eV at its one k-point. The others are averaged in, and the mean is unsound if they are the majority.", "By our own rule, a cell is partly crystallised if its cations' strongest Bragg peak is over half a perfect crystal's. Glassy ones have 0.15 to 0.4 of it, and some lie between.", "The hybrid's gaps of these glasses can miss those of real films by about 2 eV either way. Silica's is 9.9 eV against a measured 8.9 (Afanas'ev and Stesmans, 2000).", "The quick quench leaves defects in some films, such as molecules of water, or silicon with under four anions."], "this_stack": {"electron_barrier_ev": -0.69, "hole_barrier_ev": 5.553, "r2scan_gap_at_one_k_point_ev": 0.871}, "mean_of_all_stacks": {"electron_barrier_ev": -0.31, "hole_barrier_ev": 5.174, "percent_with_a_gap": 93.75}, "partly_crystallised": false, "strongest_bragg_peak_of_the_cations": 0.239, "closest_pair_across_without_hydrogen": {"atoms": "Se–O", "angstrom": 2.98}, "hydrogens_on_no_anion": 0, "quench_ps": 15.0, "structure_from_learned_potential": {"lattice_angstrom": [[11.424, 0.0, 0.0], [-5.712, 9.894, 0.0], [0.0, 0.0, 27.418]], "sites_fractional": [["W", 0.1411, 0.6545, 0.0529], ["Se", 0.8085, 0.3207, 0.9912], ["Se", 0.8093, 0.3199, 0.1113], ["W", 0.3078, 0.9874, 0.0536], ["Se", 0.9759, 0.6547, 0.9916], ["Se", 0.9739, 0.6534, 0.1134], ["W", 0.1419, 0.1541, 0.0529], ["Se", 0.8079, 0.8202, 0.9919], ["Se", 0.8085, 0.8214, 0.1133], ["W", 0.308, 0.4871, 0.0532], ["Se", 0.9759, 0.1534, 0.9915], ["Se", 0.9752, 0.1547, 0.1131], ["W", 0.4741, 0.8211, 0.0531], ["Se", 0.1437, 0.4887, 0.9923], ["Se", 0.1399, 0.4869, 0.1126], ["W", 0.4748, 0.3206, 0.0528], ["Se", 0.1423, 0.9876, 0.9923], ["Se", 0.1407, 0.9872, 0.1139], ["W", 0.6416, 0.654, 0.0529], ["Se", 0.3084, 0.321, 0.9923], ["Se", 0.3084, 0.321, 0.1138], ["W", 0.8088, 0.9878, 0.0525], ["Se", 0.4743, 0.6545, 0.9927], ["Se", 0.4747, 0.6544, 0.1136], ["W", 0.6411, 0.1529, 0.052], ["Se", 0.3076, 0.8218, 0.9933], ["Se", 0.3074, 0.8201, 0.1143], ["W", 0.8087, 0.4881, 0.0521], ["Se", 0.4738, 0.1532, 0.9921], ["Se", 0.4767, 0.155, 0.1135], ["W", 0.975, 0.8207, 0.0528], ["Se", 0.6411, 0.4874, 0.992], ["Se", 0.6425, 0.4875, 0.113], ["W", 0.9761, 0.3204, 0.0517], ["Se", 0.6402, 0.9854, 0.9917], ["Se", 0.6423, 0.9881, 0.1132], ["O", 0.5489, 0.1191, 0.6337], ["Ga", 0.9464, 0.0112, 0.7406], ["Ge", 0.0074, 0.3207, 0.3201], ["O", 0.6088, 0.9161, 0.6569], ["Ge", 0.6244, 0.1866, 0.4297], ["Ge", 0.8921, 0.2001, 0.423], ["Ge", 0.0912, 0.1191, 0.4902], ["Ge", 0.4715, 0.8394, 0.8551], ["Ge", 0.1964, 0.5644, 0.2545], ["Ge", 0.3907, 0.1641, 0.7719], ["O", 0.2057, 0.1247, 0.447], ["O", 0.2081, 0.8503, 0.529], ["O", 0.9986, 0.3267, 0.3832], ["O", 0.4265, 0.5072, 0.6898], ["O", 0.4741, 0.4854, 0.8854], ["O", 0.762, 0.4085, 0.2131], ["O", 0.982, 0.4695, 0.5442], ["O", 0.2458, 0.6099, 0.7284], ["Ge", 0.6518, 0.9044, 0.7168], ["O", 0.0457, 0.5594, 0.235], ["O", 0.9475, 0.2852, 0.615], ["O", 0.383, 0.5133, 0.793], ["O", 0.4225, 0.927, 0.7154], ["O", 0.4458, 0.4153, 0.4996], ["Ga", 0.8015, 0.7081, 0.7389], ["O", 0.6004, 0.7721, 0.3709], ["O", 0.1987, 0.277, 0.757], ["O", 0.3764, 0.1011, 0.3788], ["O", 0.4536, 0.7494, 0.4585], ["O", 0.1897, 0.2111, 0.54], ["O", 0.2396, 0.4773, 0.2113], ["O", 0.8239, 0.5453, 0.2981], ["O", 0.1689, 0.2271, 0.6463], ["O", 0.5379, 0.1582, 0.7668], ["Ge", 0.2129, 0.0212, 0.4019], ["Ga", 0.3368, 0.847, 0.3034], ["Ge", 0.8125, 0.8734, 0.485], ["O", 0.7039, 0.0433, 0.7548], ["O", 0.3419, 0.7924, 0.8101], ["O", 0.1436, 0.6271, 0.4658], ["O", 0.1576, 0.47, 0.3087], ["O", 0.4929, 0.3347, 0.6325], ["Ge", 0.3177, 0.781, 0.7484], ["O", 0.4762, 0.0186, 0.2934], ["Ge", 0.5486, 0.911, 0.4857], ["Ge", 0.5446, 0.6662, 0.7887], ["O", 0.7876, 0.4243, 0.6238], ["O", 0.6362, 0.5208, 0.3759], ["O", 0.4779, 0.1986, 0.5438], ["O", 0.2484, 0.0097, 0.7906], ["Ge", 0.1518, 0.9749, 0.2953], ["O", 0.36, 0.4689, 0.5894], ["O", 0.9878, 0.1755, 0.4657], ["Ge", 0.2282, 0.1273, 0.6721], ["O", 0.8935, 0.681, 0.5846], ["Ge", 0.3046, 0.3852, 0.5335], ["O", 0.3358, 0.7216, 0.2622], ["O", 0.1534, 0.7656, 0.7363], ["Ge", 0.9405, 0.4353, 0.606], ["O", 0.9319, 0.461, 0.7397], ["Ge", 0.0761, 0.5305, 0.704], ["O", 0.8731, 0.3212, 0.2892], ["O", 0.0356, 0.9725, 0.2525], ["O", 0.2826, 0.0689, 0.6234], ["Ge", 0.4741, 0.477, 0.6338], ["O", 0.3853, 0.556, 0.3796], ["O", 0.5652, 0.5597, 0.2934], ["O", 0.5551, 0.3043, 0.2976], ["Ge", 0.118, 0.8909, 0.7539], ["O", 0.1497, 0.588, 0.8911], ["O", 0.3272, 0.8435, 0.6243], ["O", 0.7782, 0.8596, 0.7231], ["O", 0.7876, 0.2451, 0.4538], ["O", 0.3968, 0.7798, 0.9088], ["Ge", 0.0914, 0.2485, 0.807], ["O", 0.8446, 0.8607, 0.4224], ["Ge", 0.922, 0.0208, 0.2737], ["O", 0.4334, 0.2887, 0.816], ["Ge", 0.4767, 0.9535, 0.6537], ["O", 0.102, 0.9988, 0.3537], ["Ge", 0.7892, 0.5809, 0.633], ["O", 0.6403, 0.2023, 0.3671], ["Ge", 0.6448, 0.1164, 0.7973], ["O", 0.2598, 0.6401, 0.5603], ["O", 0.9149, 0.1053, 0.6928], ["O", 0.2022, 0.2889, 0.8577], ["O", 0.9721, 0.9591, 0.5127], ["O", 0.857, 0.646, 0.6898], ["O", 0.5634, 0.2902, 0.4493], ["O", 0.9446, 0.549, 0.8364], ["O", 0.9548, 0.8343, 0.7739], ["O", 0.0941, 0.9921, 0.7063], ["O", 0.0153, 0.1792, 0.3007], ["O", 0.1708, 0.8638, 0.4256], ["O", 0.57, 0.7584, 0.8419], ["O", 0.3057, 0.1295, 0.2851], ["O", 0.7788, 0.2669, 0.8183], ["Ga", 0.282, 0.4466, 0.7287], ["O", 0.5776, 0.0157, 0.8489], ["Ge", 0.4939, 0.1496, 0.33], ["O", 0.9406, 0.6939, 0.4815], ["Ge", 0.4201, 0.721, 0.3965], ["O", 0.7231, 0.7154, 0.5121], ["Ge", 0.9241, 0.4141, 0.802], ["Ge", 0.8827, 0.4617, 0.2595], ["Ge", 0.6535, 0.4717, 0.3143], ["O", 0.3493, 0.7982, 0.3671], ["O", 0.1737, 0.8377, 0.2933], ["O", 0.8188, 0.0132, 0.2253], ["Ge", 0.1145, 0.7627, 0.4765], ["O", 0.7069, 0.463, 0.5288], ["Ge", 0.0264, 0.2423, 0.6603], ["Ge", 0.1429, 0.5354, 0.5169], ["Ge", 0.4528, 0.182, 0.6064], ["Ge", 0.5487, 0.3438, 0.5063], ["O", 0.0586, 0.5692, 0.6444], ["O", 0.7185, 0.9558, 0.4898], ["Ge", 0.8176, 0.6368, 0.5268], ["Ge", 0.5413, 0.5934, 0.3543], ["O", 0.9643, 0.0834, 0.8013], ["O", 0.4862, 0.9044, 0.5441], ["O", 0.2064, 0.4328, 0.4988], ["O", 0.6447, 0.5983, 0.6249], ["Ge", 0.3698, 0.3875, 0.8381], ["O", 0.5117, 0.7586, 0.7435], ["Ge", 0.777, 0.9067, 0.3747], ["O", 0.7855, 0.0593, 0.3857], ["O", 0.0596, 0.3837, 0.8105], ["O", 0.1109, 0.3932, 0.6952], ["O", 0.5214, 0.0191, 0.4495], ["O", 0.656, 0.6104, 0.7767], ["O", 0.3635, 0.2017, 0.7129], ["O", 0.8199, 0.8928, 0.3157], ["Ge", 0.3156, 0.8112, 0.5619], ["H", 0.3206, 0.4796, 0.2227], ["H", 0.7254, 0.9656, 0.2355], ["H", 0.3395, 0.1384, 0.2523], ["H", 0.7623, 0.3387, 0.1934], ["H", 0.1604, 0.5192, 0.8748], ["H", 0.2441, 0.6649, 0.8971], ["H", 0.0243, 0.5787, 0.8583], ["H", 0.4922, 0.578, 0.8843]]}, "structure_after_r2scan": {"lattice_angstrom": [[11.424, 0.0, 0.0], [-5.712, 9.894, 0.0], [0.0, 0.0, 27.418]], "sites_fractional": [["W", 0.0942, 0.5961, 0.0544], ["Se", 0.7604, 0.2621, 0.9935], ["Se", 0.7618, 0.2621, 0.1144], ["W", 0.261, 0.9294, 0.055], ["Se", 0.9284, 0.5964, 0.9932], ["Se", 0.9283, 0.597, 0.1152], ["W", 0.0952, 0.0962, 0.0542], ["Se", 0.7612, 0.7629, 0.9933], ["Se", 0.7614, 0.7628, 0.1153], ["W", 0.2609, 0.429, 0.0546], ["Se", 0.9282, 0.0953, 0.9931], ["Se", 0.929, 0.0964, 0.1149], ["W", 0.4281, 0.7639, 0.0548], ["Se", 0.0946, 0.4288, 0.9936], ["Se", 0.0929, 0.4284, 0.1149], ["W", 0.4284, 0.2631, 0.0545], ["Se", 0.0954, 0.9294, 0.9935], ["Se", 0.0939, 0.9296, 0.1155], ["W", 0.5951, 0.5959, 0.0543], ["Se", 0.2621, 0.2634, 0.9935], ["Se", 0.2614, 0.2627, 0.1155], ["W", 0.7613, 0.9297, 0.0544], ["Se", 0.4277, 0.597, 0.994], ["Se", 0.4289, 0.5965, 0.115], ["W", 0.5938, 0.0951, 0.0546], ["Se", 0.2612, 0.7637, 0.9944], ["Se", 0.2605, 0.762, 0.116], ["W", 0.7615, 0.4303, 0.0542], ["Se", 0.4274, 0.0954, 0.9937], ["Se", 0.428, 0.0966, 0.1157], ["W", 0.928, 0.763, 0.0542], ["Se", 0.5948, 0.4295, 0.9933], ["Se", 0.5949, 0.4298, 0.1154], ["W", 0.9282, 0.2619, 0.0539], ["Se", 0.5944, 0.9294, 0.9937], ["Se", 0.5951, 0.9297, 0.1158], ["O", 0.5593, 0.1338, 0.631], ["Ga", 0.9566, 0.0223, 0.7411], ["Ge", 0.0211, 0.3361, 0.3212], ["O", 0.6232, 0.9362, 0.6567], ["Ge", 0.6336, 0.1965, 0.4287], ["Ge", 0.9009, 0.2122, 0.4225], ["Ge", 0.1016, 0.1285, 0.4888], ["Ge", 0.4913, 0.8576, 0.8547], ["Ge", 0.2073, 0.5746, 0.2545], ["Ge", 0.4003, 0.1815, 0.7726], ["O", 0.2183, 0.1315, 0.4474], ["O", 0.2164, 0.8583, 0.5283], ["O", 0.0015, 0.3446, 0.3841], ["O", 0.4346, 0.52, 0.688], ["O", 0.4947, 0.5138, 0.8809], ["O", 0.7697, 0.4208, 0.215], ["O", 0.994, 0.4835, 0.5443], ["O", 0.2589, 0.6278, 0.7269], ["Ge", 0.6618, 0.9214, 0.7172], ["O", 0.0584, 0.5757, 0.237], ["O", 0.9597, 0.3008, 0.6157], ["O", 0.3929, 0.5332, 0.7916], ["O", 0.4324, 0.9454, 0.7135], ["O", 0.455, 0.4266, 0.4973], ["Ga", 0.8112, 0.7227, 0.738], ["O", 0.615, 0.7837, 0.3712], ["O", 0.2142, 0.293, 0.7554], ["O", 0.3909, 0.1114, 0.3791], ["O", 0.4641, 0.7602, 0.4571], ["O", 0.199, 0.2221, 0.5387], ["O", 0.2375, 0.4757, 0.2134], ["O", 0.8411, 0.5501, 0.3016], ["O", 0.1815, 0.2438, 0.6465], ["O", 0.5457, 0.1718, 0.7686], ["Ge", 0.2264, 0.0312, 0.401], ["Ga", 0.3513, 0.859, 0.3011], ["Ge", 0.8226, 0.8841, 0.4837], ["O", 0.712, 0.0591, 0.7554], ["O", 0.3623, 0.8192, 0.8091], ["O", 0.1539, 0.6369, 0.465], ["O", 0.1691, 0.487, 0.3108], ["O", 0.5066, 0.3495, 0.6317], ["Ge", 0.3357, 0.7989, 0.7479], ["O", 0.4936, 0.0302, 0.2937], ["Ge", 0.5588, 0.9214, 0.4843], ["Ge", 0.5561, 0.6841, 0.7874], ["O", 0.8004, 0.4401, 0.6238], ["O", 0.6493, 0.5305, 0.3773], ["O", 0.4832, 0.2112, 0.5427], ["O", 0.2555, 0.0289, 0.791], ["Ge", 0.1647, 0.9883, 0.2945], ["O", 0.3715, 0.4795, 0.5876], ["O", 0.0012, 0.1871, 0.4633], ["Ge", 0.2392, 0.1426, 0.6726], ["O", 0.904, 0.6932, 0.5828], ["Ge", 0.3149, 0.3957, 0.532], ["O", 0.3492, 0.7308, 0.2616], ["O", 0.1688, 0.7832, 0.7364], ["Ge", 0.9533, 0.4508, 0.6062], ["O", 0.942, 0.4805, 0.7371], ["Ge", 0.0893, 0.5492, 0.7033], ["O", 0.8882, 0.3269, 0.2863], ["O", 0.052, 0.9948, 0.2527], ["O", 0.2917, 0.0843, 0.623], ["Ge", 0.4847, 0.4898, 0.6328], ["O", 0.4005, 0.568, 0.3789], ["O", 0.5884, 0.5756, 0.2942], ["O", 0.5658, 0.3178, 0.2984], ["Ge", 0.1303, 0.9059, 0.754], ["O", 0.1593, 0.6035, 0.8912], ["O", 0.3399, 0.8585, 0.6229], ["O", 0.7871, 0.8748, 0.723], ["O", 0.7938, 0.251, 0.455], ["O", 0.414, 0.7728, 0.905], ["Ge", 0.1042, 0.2652, 0.8048], ["O", 0.8589, 0.8745, 0.4217], ["Ge", 0.9389, 0.0419, 0.2754], ["O", 0.4445, 0.3103, 0.8148], ["Ge", 0.4891, 0.9697, 0.6526], ["O", 0.1145, 0.0085, 0.3537], ["Ge", 0.8005, 0.5962, 0.6319], ["O", 0.6523, 0.2152, 0.3664], ["Ge", 0.6556, 0.1334, 0.7989], ["O", 0.2719, 0.6512, 0.5597], ["O", 0.9283, 0.1207, 0.6939], ["O", 0.2125, 0.3129, 0.8563], ["O", 0.9813, 0.9703, 0.5121], ["O", 0.8701, 0.6674, 0.6877], ["O", 0.5747, 0.302, 0.4483], ["O", 0.9682, 0.5727, 0.8325], ["O", 0.965, 0.8493, 0.7724], ["O", 0.1059, 0.0062, 0.706], ["O", 0.0298, 0.1901, 0.3096], ["O", 0.1824, 0.8726, 0.4245], ["O", 0.6043, 0.8006, 0.8336], ["O", 0.3221, 0.1414, 0.287], ["O", 0.7919, 0.2872, 0.8163], ["Ga", 0.2937, 0.4646, 0.7285], ["O", 0.5911, 0.0363, 0.8511], ["Ge", 0.5053, 0.1612, 0.3286], ["O", 0.9504, 0.703, 0.4801], ["Ge", 0.4342, 0.7329, 0.3946], ["O", 0.7333, 0.7255, 0.5104], ["Ge", 0.9381, 0.4326, 0.7995], ["Ge", 0.8949, 0.4699, 0.2588], ["Ge", 0.6714, 0.4835, 0.3157], ["O", 0.3644, 0.8114, 0.3656], ["O", 0.1886, 0.8524, 0.2932], ["O", 0.8411, 0.0473, 0.2281], ["Ge", 0.1245, 0.7725, 0.4752], ["O", 0.7149, 0.4737, 0.5285], ["Ge", 0.0385, 0.2578, 0.6611], ["Ge", 0.1539, 0.5471, 0.5164], ["Ge", 0.4609, 0.1957, 0.6054], ["Ge", 0.5577, 0.3553, 0.5048], ["O", 0.0729, 0.5867, 0.6433], ["O", 0.7286, 0.9662, 0.4891], ["Ge", 0.8276, 0.647, 0.5254], ["Ge", 0.5571, 0.6045, 0.3545], ["O", 0.9793, 0.0989, 0.8007], ["O", 0.4963, 0.9149, 0.5427], ["O", 0.2166, 0.4443, 0.498], ["O", 0.6553, 0.6119, 0.6238], ["Ge", 0.3806, 0.4083, 0.8378], ["O", 0.5181, 0.7718, 0.7401], ["Ge", 0.7906, 0.9206, 0.3739], ["O", 0.7921, 0.0692, 0.3865], ["O", 0.0718, 0.3991, 0.802], ["O", 0.1223, 0.4101, 0.695], ["O", 0.5296, 0.0296, 0.449], ["O", 0.6618, 0.6226, 0.773], ["O", 0.3776, 0.2145, 0.712], ["O", 0.8367, 0.9075, 0.3157], ["Ge", 0.3265, 0.8223, 0.561], ["H", 0.3323, 0.5198, 0.2048], ["H", 0.7606, 0.0467, 0.2395], ["H", 0.346, 0.175, 0.2541], ["H", 0.7672, 0.357, 0.191], ["H", 0.1562, 0.5184, 0.8959], ["H", 0.2575, 0.6753, 0.8952], ["H", 0.0431, 0.5943, 0.8564], ["H", 0.4638, 0.5652, 0.9002]]}, "definitions": "The barrier for holes is the channel's valence edge less the insulator's, and that for electrons is the insulator's conduction edge less the channel's. By our own rule, the glass's valence edge passes over one filled level for every 20 anions, which in oxides usually puts it 0.2 to 0.7 eV under the highest, and with nitrogen can put it further. Its conduction edge passes over up to as many empty levels that are spread over fewer than ten atoms.", "run_times": ["r²SCAN and HSE06 on the channel in our DFT code, 2 runs (3 to 12 atoms): 24 to 45 s each on 16 vCPUs (AMD EPYC, Intel Xeon).", "melt, quench and vibrations of the glass with PET-MAD, 6 runs (115 atoms): 2,161 to 2,364 s each on 4 vCPUs (AMD EPYC).", "r²SCAN relaxation of the glass in our DFT code, 6 runs (115 atoms): 174 to 769 s each on 16 vCPUs (AMD EPYC, Intel Xeon).", "levels of the glass in our DFT code, once with HSE06 and twice with dielectric-dependent PBE0, 6 runs (115 atoms): 509 to 985 s each on 16 vCPUs (AMD EPYC, Intel Xeon).", "melt and quench of the film with PET-MAD, 16 runs (142 atoms): 1,406 to 2,376 s each on 4 vCPUs (AMD EPYC, Intel Xeon).", "relaxation of the sheet on the film with PET-MAD and D3, 16 runs (178 atoms): 425 to 786 s each on 4 vCPUs (AMD EPYC).", "r²SCAN+rVV10 relaxation of the stack in our DFT code, 16 runs (178 atoms): 83 to 462 s each on 16 vCPUs (AMD EPYC, Intel Xeon)."]}